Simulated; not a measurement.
{"formula": "YSbSe3", "space_group": "R-3", "property": "orbital make-up of the electronic states", "method": {"name": "r²SCAN+rVV10, with Löwdin's projections of the states", "program": "our DFT code", "known_error": "In our tests on 61 crystals, our DFT code and VASP agreed within 0.05 eV on a centre and 1 point on a share nine times in ten, but another choice of orbitals often changes a share by 10 to 60% of itself, and typically moves a centre by 0.1 eV, or by 0.3 for an early metal's d and 0.7 for a metal's p."}, "notes": ["Our DFT code projects the states on free atoms' orbitals, made orthogonal by Löwdin's method, and our own script averages over energy, so counts and shares are approximate.", "A shell's centre is the mean energy of the middle 80% of its filled states, over all its element's atoms, and its marks are the means around their 10% and 90% points. Its count includes its share of the bonds, so a formally empty shell has one too.", "Energies are from the valence-band top, and states are counted down to −17 eV. A shell may have gaps between its marks, so its centre is a mean and needn't be a level. Weight in a distant band can pull a mark far out, and the centre too.", "The shares of the highest filled and the lowest empty state are means over any states that are degenerate with them. Those within 0.3 eV can differ, since a flatter band nearby can outweigh that state.", "The rest of the states lies in shells that aren't named, such as most elements' outer s, or in no orbital, as between the atoms. Most metals' empty p shells aren't projected on, so their neighbours' counts and shares take in part of that weight.", "The d shell of Y is wide enough to take in part of the neighbours' states, so its weight in the filled states can be too high.", "These states are calculated without spin–orbit coupling, which would split Sb 5p and Se 4p.", "The remaining notes are on the crystal's structure and ground state.", "Without spin–orbit coupling, a narrow gap in r²SCAN+rVV10 of a compound of Sb, Te, Hg or Tl can be too wide as well as too narrow."], "values": {"filled_shells": {"Y 4d": {"electrons_per_atom": 1.7, "centre_eV": null, "lower_mark_eV": null, "upper_mark_eV": -1.3}, "Sb 5s": {"electrons_per_atom": 1.9, "centre_eV": -8.49, "lower_mark_eV": -13.0, "upper_mark_eV": -1.0}, "Sb 5p": {"electrons_per_atom": 2.3, "centre_eV": null, "lower_mark_eV": null, "upper_mark_eV": -2.7}, "Se 4p": {"electrons_per_atom": 4.6, "centre_eV": -2.67, "lower_mark_eV": -4.9, "upper_mark_eV": -1.1}}, "shares_within_0.3_eV_of_the_valence_band_top_percent": {"Se 4p": 79, "Sb 5s": 14, "Y 4d": 2, "Sb 5p": 2, "the rest": 3}, "shares_within_0.3_eV_of_the_conduction_band_bottom_percent": {"Y 4d": 46, "Sb 5p": 35, "Se 4p": 10, "the rest": 9}, "shares_of_the_highest_filled_state_percent": {"Se 4p": 81, "Sb 5s": 14, "Sb 5p": 1, "the rest": 3}, "shares_of_the_lowest_empty_state_percent": {"Y 4d": 48, "Sb 5p": 35, "Se 4p": 7, "the rest": 10}}, "structure": {"cell": {"a": 7.2, "c": 19.253}, "sites": [["Y", "6c", 0, 0, 0.1483], ["Sb", "6c", 0, 0, 0.3412], ["Se", "18f", 0.0014, 0.3011, 0.2488]], "relaxed_in": "r²SCAN+rVV10", "starting_structure": "a calculated one from the Alexandria database"}, "ground_state": {"method": "r²SCAN+rVV10", "program": "our DFT code", "energy_above_hull_meV_per_atom": 94, "magnetic_order": "none"}, "notes_on_the_results": {"notes": ["Part of Y 4d lies far down, among the s bands, which pull its lower mark down to −12.1 eV, and can pull its centre too, which comes out at −3.67 eV, so neither is given as a value.", "Part of Sb 5p lies far down, among the s bands, which pull its lower mark down to −11.4 eV, and can pull its centre too, which comes out at −4.73 eV, so neither is given as a value.", "The remaining notes are on the crystal's structure and ground state.", "Another structure of this formula, one from Alexandria in space group P2_1/m, lies 64 meV per atom below the crystal."]}, "run_times": {"this_property": ["Our DFT code, r²SCAN+rVV10 single point with density of states (10 atoms, 5×5×5 k-mesh, 10×10×10 k-mesh for the density of states): 32 s on 16 vCPUs (AMD EPYC)."]}}